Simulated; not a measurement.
{"formula": "Cs2VTe2Se", "space_group": "C2/m", "property": "orbital make-up of the electronic states", "method": {"name": "r²SCAN+rVV10, with Löwdin's projections of the states", "program": "our DFT code", "known_error": "In our tests on 61 crystals, our DFT code and VASP agreed within 0.05 eV on a centre and 1 point on a share nine times in ten, but another choice of orbitals often changes a share by 10 to 60% of itself, and typically moves a centre by 0.1 eV, or by 0.3 for an early metal's d and 0.7 for a metal's p."}, "notes": ["Our DFT code projects the states on free atoms' orbitals, made orthogonal by Löwdin's method, and our own script averages over energy, so counts and shares are approximate.", "A shell's centre is the mean energy of the middle 80% of its filled states, over all its element's atoms, and its marks are the means around their 10% and 90% points. Its count includes its share of the bonds, so a formally empty shell has one too.", "Energies are from the valence-band top, and states are counted down to −17 eV. A shell may have gaps between its marks, so its centre is a mean and needn't be a level. Weight in a distant band can pull a mark far out, and the centre too.", "The shares of the highest filled and the lowest empty state are means over any states that are degenerate with them. Those within 0.3 eV can differ, since a flatter band nearby can outweigh that state.", "The rest of the states lies in shells that aren't named, such as most elements' outer s, or in no orbital, as between the atoms. Most metals' empty p shells aren't projected on, so their neighbours' counts and shares take in part of that weight.", "The empty d shell of Cs isn't projected on, so the other atoms' shares take in part of that weight.", "These states are calculated without spin–orbit coupling, which would split Cs 5p, Se 4p and Te 5p.", "The remaining notes are on the crystal's structure and ground state.", "Without a U, the gap in r²SCAN+rVV10 of a compound with moments on an open d shell can be several times too narrow.", "r²SCAN+rVV10 can choose the wrong magnetic order, or give one to a crystal that really has none."], "values": {"filled_shells": {"Cs 5p": {"electrons_per_atom": 6.0, "centre_eV": -8.49, "lower_mark_eV": -8.7, "upper_mark_eV": -8.3}, "V 3d": {"electrons_per_atom": 3.8, "centre_eV": -1.76, "lower_mark_eV": -3.9, "upper_mark_eV": -0.1}, "Te 5s": {"electrons_per_atom": 1.8, "centre_eV": -10.24, "lower_mark_eV": -10.4, "upper_mark_eV": -9.2}, "Te 5p": {"electrons_per_atom": 4.8, "centre_eV": -1.49, "lower_mark_eV": -2.5, "upper_mark_eV": -0.6}, "Se 4p": {"electrons_per_atom": 4.7, "centre_eV": -2.79, "lower_mark_eV": -3.7, "upper_mark_eV": -1.3}}, "shares_within_0.3_eV_of_the_valence_band_top_percent": {"V 3d": 79, "Te 5p": 10, "Se 4p": 5, "the rest": 5}, "shares_within_0.3_eV_of_the_conduction_band_bottom_percent": {"V 3d": 71, "Te 5p": 22, "Se 4p": 3, "the rest": 5}, "shares_of_the_highest_filled_state_percent": {"V 3d": 80, "Te 5p": 9, "Se 4p": 6, "the rest": 5}, "shares_of_the_lowest_empty_state_percent": {"V 3d": 72, "Te 5p": 20, "Se 4p": 2, "the rest": 7}}, "structure": {"cell": {"a": 14.881, "b": 7.696, "c": 10.799, "beta": 126.4}, "sites": [["Cs", "4i", 0.0844, 0, 0.3458], ["Cs", "4i", 0.2773, 0, 0.1732], ["V", "4i", 0.4037, 0, 0.846], ["Te", "4i", 0.2083, 0, 0.7688], ["Te", "4i", 0.4047, 0, 0.6156], ["Se", "4g", 0, 0.2536, 0]], "relaxed_in": "r²SCAN+rVV10", "starting_structure": "a calculated one from the Open Quantum Materials Database"}, "ground_state": {"method": "r²SCAN+rVV10", "program": "our DFT code", "energy_above_hull_meV_per_atom": 37, "magnetic_order": "antiferromagnetic"}, "notes_on_the_results": {"notes": ["The highest energy at which Cs 5p holds most of the states is −8.22 eV, and the next band begins 4.20 eV above that."]}, "run_times": {"this_property": ["Our DFT code, r²SCAN+rVV10 single point with density of states (24 atoms, 48 k-points, 210-point k-mesh for the density of states, spin-polarised): 5.8 min on 16 vCPUs (AMD EPYC)."]}}